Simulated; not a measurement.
{"material": "amorphous GeO₂", "defect": "interstitial Cl", "method": "These results are calculated by density functional theory, in the hybrid HSE06 unless a key names another functional. The film is modelled by 6 periodic cells, with no surface, which were chosen from 11 for a low energy and a wide gap. First the learned potential PET-MAD-S 1.6 quenched them from the melt at about 60 K/ps, with springs to keep hot anions from pairing. r²SCAN then aged each by keeping whichever of over 100 local disturbances lowered it, and r²SCAN+rVV10 relaxed it to zero stress. Plain r²SCAN then relaxed its atoms once more. Each site is a random hollow of a cell. The film only relaxes about the defect, and isn't melted or annealed with it, so an impurity that was there during growth may be bonded otherwise. The search can move the defect by a bond or more, and to another place at each charge. Our plane-wave PAW DFT code relaxed each charge at fixed volume and spin, first in r²SCAN (500 eV) from distorted starts and from the neighbouring charges' structures, and then in HSE06 (450 eV) from the best of those, at the k-point (¼, ¼, ¼), with Γ too for the band edges. Spin–orbit coupling and zero-point motion are left out. Charged cells have Kumagai and Oba's correction, and vertical levels that of Gake et al., both in our own code, with the film's dielectric constants from perturbation theory in r²SCAN, at Γ in one to three of its cells.", "known_error": "In our tests, mostly on vacancies, H and main-group guests in oxides and nitrides, a site's thermodynamic level in HSE06 moved by 0.05 eV in VASP at the same structures (root mean square), by 0.2 in a cell four times as large, and by 0.2 with 60% more starts, which moved a mean of six sites by 0.1. Most hardly moved, and a few by 1 eV or more. Those starts moved HSE06's vertical levels by 0.4 eV, and formation energies in both HSE06 and r²SCAN by 0.2, apart from two sites in Si₃N₄. Where we compared them, HSE06's gaps of such cells lay from about 1.5 eV under measured ones (SiO₂ and AlN) to about 1 over (Nb₂O₅), so whether a level near an edge is in a real film's gap isn't settled.", "check_against_measurements": "In HSE06, eleven vertical levels in amorphous oxides were 0.9 eV from measured absorption, photoemission and detrapping energies (root mean square), which misses our bar of 0.6, though an absorption also has the attraction that these leave out. The error in a change was 1.2 eV, against 2.1 for predicting none. HSE06's thermodynamic levels in two silicate glasses failed against redox potentials in melts: under 80% of pairs were in order, and changes were worse than predicting none. A melt compensates each charge and these cells don't, and the errors follow the defect's charge, by about 1 eV for each unit.", "warnings": [], "definitions": "A level is the Fermi level at which two relaxed charges are equal in energy, whatever barrier lies between them. A vertical level keeps the atoms of its first charge, and has no attraction between electron and hole. Each method's edges are its own highest filled and lowest empty levels of the same cell with nothing added. They can be tail states, and they and the film's own traps can lie on the miscoordinated atoms that a fast quench leaves. U is the level at which a charge gains an electron less that at which it loses one. It is given only at sites where every carrier is on or beside the defect, so its mean needn't be the difference of the mean levels. A carrier counts as spread if under about half of it lies in a sphere of 15 atoms' volume. So small a cell can't hold a shallow, hydrogen-like state. A state with no unpaired electron is spin-restricted. Each method has its own state of each charge, which is the lowest that it found, except that one with a spread carrier has to be 0.7 eV lower to count, and one with a carrier trapped elsewhere 0.5 eV. Charges that weren't tried can be lower, as the film itself can trap further carriers. A bond is any contact within 0.45 Å of the covalent radii's sum that no third atom bridges at over 80°. Formation energies have the Fermi level at the method's own valence edge, and exchange atoms with Cl₂ molecules. They leave out what the glass itself gained, where undoing the defect shows a gain. An atom's spin or share is that in its Voronoi cell.", "charges_tried": ["+1", "0", "−1"], "site": "4 of 6", "place_angstrom": [8.29, 5.32, 2.41], "the_host_cells_atoms_by_number_of_bonds_in_r2scan": {"Ge": {"4": 35, "5": 1}, "O": {"2": 71, "3": 1}}, "structure_before_relaxing_made_from_the_r2scan_host": {"lattice_angstrom": [[11.869, 0.055, -0.05], [0.055, 12.059, -0.165], [-0.05, -0.165, 12.231]], "positions_angstrom": {"Ge1": [2.55, 2.88, 2.69], "Ge2": [0.16, 8.13, 9.55], "Ge3": [2.22, 9.86, 6.77], "Ge4": [2.23, 8.12, 4.3], "Ge5": [9.19, 2.96, 6.04], "Ge6": [11.21, 7.44, 3.66], "Ge7": [11.16, 3.97, 8.07], "Ge8": [5.9, 1.23, 11.0], "Ge9": [8.82, 8.25, 9.52], "Ge10": [4.68, 5.85, 8.45], "Ge11": [6.89, 10.37, 10.67], "Ge12": [6.5, 4.24, 6.69], "Ge13": [1.86, 4.73, -0.04], "Ge14": [11.54, 9.73, 1.49], "Ge15": [11.7, 7.22, 0.14], "Ge16": [7.9, 3.45, 0.23], "Ge17": [6.11, 8.48, 0.77], "Ge18": [5.13, 2.55, 4.39], "Ge19": [2.1, 11.96, 1.6], "Ge20": [2.7, 9.53, 9.87], "Ge21": [6.92, 7.27, 6.94], "Ge22": [1.34, 5.29, 4.46], "Ge23": [8.05, 2.07, 3.3], "Ge24": [4.08, 11.91, 5.46], "Ge25": [1.48, 6.04, 7.77], "Ge26": [4.33, 10.14, 2.8], "Ge27": [8.66, 8.74, 4.87], "Ge28": [9.0, 0.45, 7.82], "Ge29": [9.6, 11.22, 3.54], "Ge30": [2.97, 0.39, 11.22], "Ge31": [4.07, 6.73, 11.26], "Ge32": [6.05, 11.85, 8.08], "Ge33": [10.84, 10.35, 6.32], "Ge34": [8.56, 6.64, -0.04], "Ge35": [0.94, 2.29, 9.94], "Ge36": [9.85, 2.2, 10.27], "O37": [4.37, 1.22, 11.84], "O38": [3.28, 5.21, 11.53], "O39": [9.49, 7.68, 3.72], "O40": [2.87, 8.48, 5.87], "O41": [5.21, 7.05, 7.27], "O42": [9.08, 0.69, 3.06], "O43": [11.48, 9.03, -0.09], "O44": [8.48, 9.67, 10.5], "O45": [2.34, 1.27, 9.86], "O46": [1.59, 5.37, 6.18], "O47": [4.82, 11.51, 6.96], "O48": [8.25, 10.3, 4.19], "O49": [10.06, 11.11, 7.69], "O50": [2.01, 1.22, 2.9], "O51": [0.86, 10.82, 2.06], "O52": [10.17, 6.46, 0.57], "O53": [7.54, 5.65, 6.63], "O54": [7.71, 5.16, 0.26], "O55": [5.86, 9.32, 11.59], "O56": [7.14, 8.13, 5.43], "O57": [6.97, 11.96, 11.39], "O58": [2.97, 5.57, 8.55], "O59": [11.41, 1.43, 10.43], "O60": [11.81, 8.03, 2.08], "O61": [10.42, 8.44, 8.9], "O62": [5.25, 6.39, 10.01], "O63": [7.65, 2.96, 6.9], "O64": [6.16, 10.44, 9.09], "O65": [4.88, 11.04, 4.17], "O66": [0.99, 5.97, 0.82], "O67": [6.55, 1.58, 4.04], "O68": [5.6, 1.16, 9.27], "O69": [3.53, 10.83, 10.68], "O70": [0.2, 6.82, 10.7], "O71": [10.42, 4.11, 6.49], "O72": [7.63, 2.86, 1.83], "O73": [0.49, 8.37, 4.62], "O74": [2.22, 3.44, 1.09], "O75": [8.57, 6.8, 10.47], "O76": [0.52, 10.03, 7.06], "O77": [4.27, 3.02, 2.95], "O78": [3.05, 8.03, 10.7], "O79": [5.58, 4.02, 5.22], "O80": [4.06, 1.57, 5.38], "O81": [1.22, 7.71, 8.17], "O82": [4.9, 7.24, 0.55], "O83": [5.77, 9.34, 2.24], "O84": [9.91, 8.88, 6.08], "O85": [9.36, 2.65, 11.87], "O86": [0.59, 2.75, 8.27], "O87": [3.69, 11.22, 1.59], "O88": [1.74, 0.5, 0.17], "O89": [1.66, 3.67, 3.96], "O90": [2.48, 11.26, 5.71], "O91": [5.43, 4.32, 8.06], "O92": [10.85, 11.23, 4.78], "O93": [9.81, 1.43, 6.62], "O94": [7.74, 8.15, 8.17], "O95": [8.78, 1.07, 9.45], "O96": [2.99, 9.04, 3.05], "O97": [2.46, 6.46, 3.79], "O98": [8.94, 3.17, 4.34], "O99": [7.73, 7.87, 0.89], "O100": [10.05, 10.32, 2.1], "O101": [0.96, 9.63, 10.01], "O102": [9.92, 3.64, 9.26], "O103": [11.85, 5.51, 8.38], "O104": [7.47, 12.08, 7.09], "O105": [0.98, 3.76, 10.89], "O106": [3.17, 9.77, 8.22], "O107": [11.57, 5.76, 3.92], "O108": [6.6, 2.77, 11.36], "Cl109": [8.29, 5.32, 2.41]}}, "gap_in_hse06_ev": 5.14, "gap_in_r2scan_ev": 3.87, "levels": [{"charges": "+1/0", "above_valence_edge_in_hse06_ev": 1.07, "below_conduction_edge_in_hse06_ev": 4.06, "above_valence_edge_in_r2scan_ev": 0.34, "notes_on_hse06": ["Here a carrier lies mainly on the film's atoms beyond the defect's first neighbours at charge 0, in a trap that the film has anyway or that the defect made."]}, {"charges": "0/−1", "above_valence_edge_in_hse06_ev": 1.73, "below_conduction_edge_in_hse06_ev": 3.41, "above_valence_edge_in_r2scan_ev": 0.94, "notes_on_hse06": ["Here a carrier lies mainly on the film's atoms beyond the defect's first neighbours at charge 0, in a trap that the film has anyway or that the defect made."]}], "vertical_levels": [{"from_charge": "+1", "to_charge": "0", "above_valence_edge_in_hse06_ev": 4.99, "below_conduction_edge_in_hse06_ev": 0.15}], "gained_by_the_glass_itself_in_r2scan_ev": 0.03, "states_in_hse06": [{"charge": "+1", "unpaired_electrons": 0, "carriers": "on or beside the defect", "lowest_of_the_charges_tried_at_fermi_levels": "below 1.07 eV", "formation_energy_in_hse06_ev": -0.69, "formation_energy_in_r2scan_ev": -0.33, "correction_included_in_hse06_ev": 0.4, "bonds_of_the_added_Cl": "O at 1.69 Å", "new_bonds_between_anions": ["O82–Cl109 at 1.69 Å"], "other_minima": [{"uncorrected_energy_over_this_in_hse06_ev": -0.47, "unpaired_electrons": 0, "carriers": "some trapped elsewhere in the film"}, {"uncorrected_energy_over_this_in_hse06_ev": -0.37, "unpaired_electrons": 0, "carriers": "some trapped elsewhere in the film"}, {"uncorrected_energy_over_this_in_hse06_ev": -0.16, "unpaired_electrons": 0, "carriers": "some trapped elsewhere in the film"}], "unpaired_electrons_tried_in_either_method": [0, 2], "starts": {"HSE06": 4, "r²SCAN": 29}, "largest_force_ev_per_angstrom": 0.024, "relaxed_positions_of_atoms_that_moved_over_0.15_angstrom": {"Ge17": [6.24, 8.58, 0.79], "Ge31": [3.95, 6.67, 11.08], "O47": [4.75, 11.66, 7.03], "O58": [2.97, 5.7, 8.63], "O72": [7.7, 3.01, 1.91], "Cl109": [4.93, 6.08, 1.73]}}, {"charge": "0", "unpaired_electrons": 1, "carriers": "some trapped elsewhere in the film", "lowest_of_the_charges_tried_at_fermi_levels": "above 1.07 eV and below 1.73 eV", "formation_energy_in_hse06_ev": 0.39, "formation_energy_in_r2scan_ev": 0.01, "bonds_of_the_added_Cl": "Ge at 2.12 Å", "atoms_with_most_spin": [{"atom": "O100", "spin": 0.75, "from_the_added_atom_angstrom": 5.6, "bonds": "Ge at 1.80, Ge at 2.05 Å"}, {"atom": "O60", "spin": 0.25, "from_the_added_atom_angstrom": 5.3, "bonds": "Ge at 1.77, Ge at 1.82 Å"}], "other_minima": [{"uncorrected_energy_over_this_in_hse06_ev": 0.13, "unpaired_electrons": 1}, {"uncorrected_energy_over_this_in_hse06_ev": 1.0, "unpaired_electrons": 1, "carriers": "on or beside the defect"}], "unpaired_electrons_tried_in_either_method": [1], "starts": {"HSE06": 3, "r²SCAN": 31}, "largest_force_ev_per_angstrom": 0.037, "relaxed_positions_of_atoms_that_moved_over_0.15_angstrom": {"Ge1": [2.32, 2.95, 2.66], "Ge2": [0.28, 8.24, 9.29], "Ge3": [2.13, 9.78, 6.37], "Ge4": [2.49, 8.06, 3.69], "Ge6": [10.24, 7.01, 3.47], "Ge9": [9.14, 8.07, 9.98], "Ge10": [4.56, 5.72, 8.78], "Ge11": [7.08, 10.33, 10.56], "Ge12": [6.38, 4.34, 6.74], "Ge13": [1.5, 4.79, -0.04], "Ge14": [11.88, 9.42, 1.96], "Ge15": [11.36, 7.12, -0.37], "Ge17": [6.04, 8.67, 0.62], "Ge18": [4.92, 2.7, 4.44], "Ge19": [1.97, 11.88, 1.61], "Ge20": [2.85, 9.53, 9.45], "Ge21": [6.95, 7.25, 7.61], "Ge22": [1.19, 5.37, 4.4], "Ge23": [7.93, 1.96, 3.33], "Ge24": [4.22, 11.94, 5.39], "Ge26": [4.6, 10.21, 2.87], "Ge27": [8.58, 8.66, 5.39], "Ge29": [9.37, 11.04, 3.62], "Ge30": [3.02, 0.27, 11.1], "Ge31": [3.77, 6.86, 11.42], "Ge34": [7.96, 6.26, 1.42], "O37": [4.41, 1.02, 11.83], "O38": [2.56, 5.95, 12.24], "O39": [8.82, 7.2, 4.46], "O40": [1.89, 8.41, 5.3], "O41": [5.25, 7.14, 8.0], "O42": [8.63, 0.4, 3.07], "O43": [11.43, 8.63, 0.48], "O44": [8.65, 9.59, 10.69], "O48": [8.17, 10.03, 4.38], "O50": [1.94, 1.25, 2.75], "O51": [0.47, 11.06, 1.96], "O52": [9.62, 6.39, 1.96], "O53": [7.31, 5.81, 6.68], "O54": [7.93, 5.06, 0.18], "O55": [5.93, 9.26, 11.29], "O56": [7.29, 8.57, 6.54], "O59": [11.54, 1.58, 10.51], "O60": [10.99, 8.62, 3.33], "O62": [4.79, 5.78, 10.51], "O63": [7.58, 3.09, 6.78], "O64": [6.59, 10.43, 8.89], "O65": [5.18, 11.31, 4.08], "O66": [-0.02, 5.55, 0.41], "O67": [6.38, 1.81, 4.09], "O69": [3.67, 10.87, 10.19], "O70": [0.55, 7.09, 10.57], "O73": [1.6, 8.68, 2.35], "O74": [1.98, 3.52, 1.05], "O75": [9.69, 6.91, 11.17], "O76": [0.6, 10.38, 6.9], "O77": [4.01, 3.19, 3.04], "O78": [3.32, 8.03, 10.2], "O79": [5.32, 4.13, 5.37], "O81": [1.15, 7.72, 7.85], "O82": [4.62, 7.67, 0.6], "O83": [5.99, 9.84, 1.89], "O84": [10.16, 8.88, 6.1], "O87": [3.43, 10.96, 1.83], "O88": [1.85, 0.21, 0.07], "O89": [1.28, 3.74, 3.81], "O90": [2.73, 11.05, 5.31], "O92": [10.63, 11.36, 4.8], "O93": [9.86, 1.59, 6.76], "O94": [7.86, 7.31, 9.1], "O96": [4.11, 8.69, 3.58], "O97": [2.39, 6.32, 3.56], "O98": [9.02, 2.94, 4.3], "O99": [7.53, 7.8, 0.74], "O100": [9.98, 10.16, 2.18], "O101": [1.13, 9.71, 9.73], "O104": [7.5, 12.3, 7.02], "O105": [1.37, 3.86, 10.64], "O106": [3.19, 9.53, 7.73], "O107": [11.41, 5.95, 4.14], "Cl109": [6.54, 5.77, 2.91]}}, {"charge": "−1", "unpaired_electrons": 0, "lowest_of_the_charges_tried_at_fermi_levels": "above 1.73 eV", "formation_energy_in_hse06_ev": 2.11, "formation_energy_in_r2scan_ev": 0.95, "correction_included_in_hse06_ev": 0.15, "bonds_of_the_added_Cl": "Ge at 2.12 Å", "other_minima": [{"uncorrected_energy_over_this_in_hse06_ev": 1.14, "unpaired_electrons": 0}], "unpaired_electrons_tried_in_either_method": [0], "starts": {"HSE06": 3, "r²SCAN": 21}, "largest_force_ev_per_angstrom": 0.02, "relaxed_positions_of_atoms_that_moved_over_0.15_angstrom": {"Ge1": [2.32, 2.92, 2.67], "Ge2": [0.27, 8.22, 9.35], "Ge3": [2.12, 9.78, 6.42], "Ge4": [2.33, 8.14, 3.7], "Ge6": [10.28, 6.92, 3.5], "Ge9": [9.14, 8.05, 10.01], "Ge10": [4.55, 5.72, 8.78], "Ge11": [7.06, 10.3, 10.57], "Ge12": [6.37, 4.32, 6.75], "Ge13": [1.48, 4.77, -0.01], "Ge14": [11.71, 9.47, 2.08], "Ge15": [11.35, 7.12, -0.3], "Ge17": [6.01, 8.65, 0.63], "Ge18": [4.92, 2.68, 4.45], "Ge19": [1.89, 11.86, 1.6], "Ge20": [2.82, 9.54, 9.51], "Ge21": [6.96, 7.23, 7.61], "Ge22": [1.07, 5.35, 4.38], "Ge23": [7.93, 1.93, 3.35], "Ge25": [1.44, 6.03, 7.62], "Ge26": [4.5, 10.18, 2.83], "Ge27": [8.58, 8.67, 5.36], "Ge29": [9.41, 11.0, 3.57], "Ge31": [3.75, 6.84, 11.43], "Ge34": [7.95, 6.26, 1.44], "O37": [4.41, 1.06, 11.82], "O38": [2.53, 5.93, 12.25], "O39": [8.81, 7.22, 4.43], "O40": [1.95, 8.37, 5.4], "O41": [5.26, 7.13, 8.01], "O42": [8.64, 0.39, 3.1], "O43": [11.52, 8.6, 0.56], "O44": [8.63, 9.58, 10.68], "O46": [1.6, 5.4, 6.03], "O48": [8.17, 10.07, 4.43], "O51": [0.35, 11.15, 1.85], "O52": [9.61, 6.37, 1.97], "O53": [7.31, 5.79, 6.68], "O54": [7.89, 5.04, 0.21], "O55": [5.92, 9.23, 11.3], "O56": [7.3, 8.54, 6.54], "O58": [2.87, 5.5, 8.45], "O59": [11.54, 1.56, 10.52], "O60": [11.37, 8.24, 3.41], "O62": [4.76, 5.75, 10.5], "O63": [7.57, 3.07, 6.81], "O64": [6.56, 10.41, 8.9], "O65": [5.1, 11.28, 4.05], "O66": [-0.05, 5.51, 0.43], "O67": [6.38, 1.79, 4.12], "O69": [3.65, 10.86, 10.27], "O70": [0.51, 7.05, 10.61], "O71": [10.29, 4.19, 6.54], "O73": [1.6, 9.1, 2.49], "O74": [1.97, 3.52, 1.08], "O75": [9.68, 6.92, 11.23], "O76": [0.57, 10.36, 6.95], "O77": [4.03, 3.16, 3.03], "O78": [3.3, 8.01, 10.22], "O79": [5.31, 4.11, 5.38], "O81": [1.16, 7.73, 7.91], "O82": [4.61, 7.64, 0.6], "O83": [5.93, 9.81, 1.9], "O84": [10.15, 8.86, 6.11], "O87": [3.43, 11.04, 1.75], "O88": [1.83, 0.31, 0.08], "O89": [1.36, 3.72, 3.87], "O90": [2.68, 11.07, 5.37], "O92": [10.63, 11.34, 4.81], "O93": [9.86, 1.59, 6.79], "O94": [7.86, 7.28, 9.1], "O96": [4.01, 8.67, 3.55], "O97": [2.1, 6.42, 3.45], "O98": [8.99, 2.94, 4.32], "O99": [7.51, 7.78, 0.75], "O100": [10.0, 10.08, 2.25], "O101": [1.1, 9.69, 9.79], "O104": [7.51, 12.29, 7.03], "O105": [1.37, 3.84, 10.66], "O106": [3.17, 9.57, 7.8], "O107": [11.22, 5.62, 4.18], "Cl109": [6.52, 5.76, 2.93]}}]}